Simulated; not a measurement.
{"material": "amorphous Al₀.₈Ga₀.₂O₁.₂₉N₀.₁₄ on GaN", "family": "amorphous insulators on GaN and silicon carbide", "design": {"channel": "GaN", "host": "Al", "guest": "Ga", "share": 0.2, "nitrogen": 0.1}, "what": "band alignment of amorphous Al₀.₈Ga₀.₂O₁.₂₉N₀.₁₄ on GaN(0001)", "method": "The line-up is the mean of 10 stacks in r²SCAN, and the insulator's edges are the median of 6 vibrating cells in dielectric-dependent PBE0. All were quenched with the learned potential PET-MAD. The channel's edges are HSE06's, with spin–orbit coupling. The code is our DFT code, but for the channel's lattice and spin–orbit shift and the permittivity, which are VASP's. The interfaces are abrupt, with no interlayer. A stack has a gap if r²SCAN gives it over 0.3 eV at its one k-point. The others are averaged in, and the barriers are unsound if they are the majority. The optical permittivity is from r²SCAN in VASP.", "check_against_measurements": {"summary": "Barriers for holes were compared with 18 photoemission values from three groups, mostly of simple oxides on GaN. A change of insulator within one group's values was 0.63 eV off, against 1.03 eV for predicting no change, but among the metal oxides alone it was hardly better than predicting no change. Barriers for electrons failed the same check (1.6 eV off, no better than no change), and oxynitrides, the interface's own dipole and the other properties are unchecked.", "properties": {"barrier for holes": {"bar": "missed, with an error in a change of 0.63 eV, where 0.5 was allowed and predicting no change gives 1.03", "least_change_taken_as_resolved": "0.65 eV"}}, "failed": {"barrier for electrons": "an error in a change of 1.63 eV, against a bar of 0.50 and 1.60 for predicting no change"}}, "known_limit": "Against 12 measured cases on GaN and SiC, ten of this method's conduction edges were within about 0.8 eV, as often high as low. MgO's was about 3 eV too low, and that of an oxide of Al and Ti 1.5 eV too high. So a change in the barrier for electrons between insulators was no better than predicting none.", "caveats": ["By our own rule, a cell is partly crystallised if its cations' strongest Bragg peak is over half a perfect crystal's. Glassy ones have 0.15 to 0.4 of it, and some lie between.", "The hybrid's gaps of these glasses can miss those of real films by about 2 eV either way. Silica's is 9.9 eV against a measured 8.9 (Afanas'ev and Stesmans, 2000), and MgO's barriers on GaN are 2.3 eV for holes and 0.1 for electrons, against a measured 1.2 and 2.8 (Supardan and colleagues, 2019)."], "against_photoemission": "This very pair wasn't compared. In the check's Al₂O₃ on GaN, the insulator's conduction edge over the channel's valence edge is 0.13 eV above the median of 3 series of measurements (whose values span 0.8 eV), and the barrier for holes is within 0.1 eV of the median of 2 series of measurements (whose values span 0.8 eV). Nitrogen moves the valence edge, and this design may miss by another amount.", "percent_of_stacks_with_a_gap": 100.0, "channel_gap_ev": 3.154, "values": {"electron_barrier_ev": 1.754, "hole_barrier_ev": 1.211, "insulator_gap_ev": 6.119}, "standard_errors_of_sampling": {"electron_barrier_ev": 0.111, "hole_barrier_ev": 0.157, "insulator_gap_ev": 0.172}, "partly_crystallised_but_counted_with_the_rest": {"stacks": "0 of 10", "cells_of_the_glass": "0 of 6"}, "definitions": "The barrier for holes is the channel's valence edge less the insulator's, and that for electrons is the insulator's conduction edge less the channel's. By our own rule, the glass's valence edge passes over one filled level for every 20 anions, which in oxides usually puts it 0.2 to 0.7 eV under the highest, and with nitrogen can put it further. Its conduction edge passes over up to as many empty levels that are spread over fewer than ten atoms.", "run_times": ["r²SCAN and HSE06 on the channel's crystal in our DFT code (4 atoms): 11 s on 16 vCPUs (Intel Xeon).", "melt, quench and vibrations of the glass with PET-MAD, 6 runs (124 atoms): 2,200 to 2,322 s each on 4 vCPUs (AMD EPYC).", "r²SCAN relaxation of the glass in our DFT code, 6 runs (124 atoms): 117 to 654 s each on 16 vCPUs (AMD EPYC, Intel Xeon).", "levels of the glass in our DFT code, once with HSE06 and twice with dielectric-dependent PBE0, 6 runs (124 atoms): 199 to 460 s each on 16 vCPUs (AMD EPYC, Intel Xeon).", "melt and quench of the insulator on the channel with PET-MAD, 10 runs (310 atoms): 1,285 to 2,459 s each on 16 vCPUs (AMD EPYC).", "r²SCAN relaxation of the stack in our DFT code, 10 runs (400 atoms): 300 to 964 s each on 16 vCPUs (AMD EPYC, Intel Xeon)."]}